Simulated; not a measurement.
{"formula": "Ni2ZrSnO6", "space_group": "R3", "property": "refractive index and optical absorption", "method": {"name": "r²SCAN+U by independent particles, moved to HSE06's gap, without excitons, local fields, phonons or spin–orbit coupling", "program": "dft", "known_error": "We have no test on magnets, and in our tests on 54 other crystals with direct gaps over 1.2 eV, it missed the refractive index measured below the gap by 3% on average."}, "notes": ["In a magnet one shift for all transitions is crude, and those within an ion's own shell, which colour many such crystals, are missing.", "The onsets share the error of HSE06's gap. In our tests on 44 magnetic insulators of 3d metals, HSE06 missed the measured gap, mostly an edge of absorption, by 0.7 eV on average, and was usually too wide.", "The remaining notes are on the crystal's structure and ground state.", "In our tests on oxides of divalent Mn or Ni, the gap in r²SCAN with a U was mostly too narrow, by up to 1.8 eV.", "r²SCAN+U can choose the wrong magnetic order, or give one to a crystal that really has none."], "structure": {"cell": {"a": 5.228, "c": 14.203}, "sites": [["Ni", "3a", 0, 0, 0], ["Ni", "3a", 0, 0, 0.4963], ["Zr", "3a", 0, 0, 0.2043], ["Sn", "3a", 0, 0, 0.7007], ["O", "9b", 0.0014, 0.6995, 0.6005], ["O", "9b", 0.0303, 0.3604, 0.7653]], "relaxed_in": "r²SCAN+U (U = 2.4 eV on Ni)", "starting_structure": "a calculated one from the Alexandria database"}, "values": {"refractive_index_at_long_wavelengths": 2.05, "electronic_permittivity": 4.19, "refractive_index_at_589_nm": 2.09, "refractive_index_at_589_nm_by_polarisation": {"across c": 2.1, "along c": 2.07}, "birefringence_at_long_wavelengths": 0.032, "birefringence_at_589_nm": 0.034, "abbe_number": 33, "onset_of_direct_absorption_at_1_per_μm_eV": 4.92, "onset_above_band_gap_eV": 0.27, "onset_of_direct_absorption_at_10_per_μm_eV": 5.11, "direct_absorption_at_589_nm_per_μm": 0, "efficiency_of_an_ideal_solar_cell_0.5_μm_thick_by_direct_absorption_percent": 0.0}, "ground_state": {"method": "r²SCAN+U", "program": "dft", "energy_above_hull_meV_per_atom": 51, "magnetic_order": "ferrimagnetic"}, "notes_on_the_results": {"notes": ["Every transition is moved up by 0.97 eV, which makes the least direct gap 4.74 eV, as in HSE06. The band gap in HSE06 is 4.65 eV, and without a phonon or the flip of a spin nothing is absorbed between the two.", "The transition across r²SCAN+U's least direct gap, at Γ, is weak: its Kane energy 2|p|²/m is 0.24 eV, as a mean over polarisations (0.36 across c and 0.00 along c). That is summed over the 2 transitions within about 0.03 eV of the lowest. The first transition at that point whose mean Kane energy is 1 eV or more lies 0.68 eV higher.", "The polarisations' onsets lie close together: their spread, from where one reaches 1 per μm to where all do, is 0.03 eV.", "Up to 12 eV, the mean ε₂, smoothed by 0.1 eV, has peaks of 5.0 at 6.5 eV, 4.9 at 7.1 eV and 4.5 at 10.1 eV.", "The remaining notes are on the crystal's structure and ground state.", "Its opposed Ni moments are equal, as in an antiferromagnet, and it counts as ferrimagnetic only because no symmetry relates their sites."]}, "run_times": {"this_property": ["HSE06 single point with band energies (10 atoms, 4×4×4 k-mesh, bands at 2 k-points, spin-polarised): 42 s on 16 vCPUs (AMD EPYC).", "r²SCAN+U single point with independent-particle optics (10 atoms, 7×7×7 k-mesh, 91 bands, k·p interpolation between the k-points, spin-polarised): 1.8 min on 4 vCPUs (AMD EPYC).", "r²SCAN+U single point with independent-particle optics (10 atoms, 7×7×7 k-mesh, 1 k-point for the optics, 32 empty bands, spin-polarised): 99 s on 4 vCPUs (AMD EPYC).", "Together these used 25 vCPU-minutes."]}}